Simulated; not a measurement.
{"series": "On the (10-14) face of a dichloride of the CdCl₂ type, a metal atom takes 1 OiPr in exchange for the surface's halide", "what_changes": "the compound", "about": "These values are gathered from the members' own records, and the series may have further members that aren't given here. A pair of members is compared in the methods that have both. The methods disagree on it if two put it in opposite orders, each by more than any stated margin, and it's otherwise too close to tell if one is within that margin. Signs are counted likewise. A percentage is null where the mean size is within the margin. Agreement between methods doesn't show that they're right.", "quantities": [{"quantity": "the energy to take up the last ligand from its acid, in eV", "methods_and_checks": ["A model of a step in thermal atomic layer etching. Materials and reagents are varied systematically, so this pair needn't be a known or workable etch. Each value is the energy of its equation's right side less the left, so a large positive one is a very unfavourable step. What isn't in square brackets is a gas. Each gas is the one written molecule, though some would condense or form dimers, as those of Al and Ga do strongly. Plane-wave PAW DFT, with no zero-point terms. Learned potentials proposed the structures, r²SCAN+rVV10 converged them, and any other method is a single point on those. RPBE has no dispersion term, so can put a state that dispersion binds, as it does a large adsorbed molecule, far too high. This sort missed our check against the temperatures at which chlorosilanes and TiCl₄ begin to etch fluoride powders, which tests only an order. Over 17 cases, the energy of an atom's whole removal from one flat face in r²SCAN+rVV10 put 28 of 38 like pairs (74%) in the measured order, where the mark was 75% and chance gives 50%. Those cases rest on seven slabs, and no other ligand or sort of surface was tested. With two or more ligands on the atom, one search alone can miss a far lower form. "], "members": [{"member": "MgCl₂", "note": "[surface] + iPrOH → [Mg with 1 OiPr] + HCl. OiPr is isopropoxide.", "r²SCAN+rVV10": 0.34, "HSE06-D3(BJ)": 0.39, "rev-vdW-DF2": 0.32, "RPBE": 0.97, "ωB97M-V": 0.28}, {"member": "MnCl₂", "note": "[surface] + iPrOH → [Mn with 1 OiPr] + HCl. OiPr is isopropoxide.", "r²SCAN+rVV10": 0.48, "HSE06-D3(BJ)": 0.59, "rev-vdW-DF2": 0.49, "RPBE": 1.16, "ωB97M-V": 0.44}, {"member": "NiCl₂", "note": "[surface] + iPrOH → [Ni with 1 OiPr] + HCl. OiPr is isopropoxide. HSE06-D3(BJ) is less sure here.", "r²SCAN+rVV10": 0.48, "HSE06-D3(BJ)": 0.64, "rev-vdW-DF2": 0.59, "RPBE": 1.36, "ωB97M-V": 0.43}], "agreement": {"margin": 0.03, "all methods but RPBE": {"on_each_member's_sign": {"agree": 3, "disagree": 0}, "on_each_pair's_order": {"agree": 2, "disagree": 0, "too_close_to_tell": 1}}, "all methods": {"on_each_member's_sign": {"agree": 3, "disagree": 0}, "on_each_pair's_order": {"agree": 2, "disagree": 0, "too_close_to_tell": 1}}, "HSE06-D3(BJ) against r²SCAN+rVV10": {"on_each_member's_sign": {"agree": 3, "disagree": 0}, "on_each_pair's_order": {"agree": 2, "disagree": 0, "too_close_to_tell": 1}, "mean_difference": 0.107, "mean_absolute_difference_as_percent_of_the_mean_size": 24.6, "mean_absolute_difference_in_changes_between_members_as_percent_of_their_mean_size": 78.6}, "rev-vdW-DF2 against r²SCAN+rVV10": {"on_each_member's_sign": {"agree": 3, "disagree": 0}, "on_each_pair's_order": {"agree": 2, "disagree": 0, "too_close_to_tell": 1}, "mean_difference": 0.0333, "mean_absolute_difference_as_percent_of_the_mean_size": 10.8, "mean_absolute_difference_in_changes_between_members_as_percent_of_their_mean_size": 92.9}, "ωB97M-V against r²SCAN+rVV10": {"on_each_member's_sign": {"agree": 3, "disagree": 0}, "on_each_pair's_order": {"agree": 2, "disagree": 0, "too_close_to_tell": 1}, "mean_difference": -0.05, "mean_absolute_difference_as_percent_of_the_mean_size": 11.5, "mean_absolute_difference_in_changes_between_members_as_percent_of_their_mean_size": 14.3}, "RPBE against r²SCAN+rVV10": {"on_each_member's_sign": {"agree": 3, "disagree": 0}, "on_each_pair's_order": {"agree": 2, "disagree": 0, "too_close_to_tell": 1}, "mean_difference": 0.73, "mean_absolute_difference_as_percent_of_the_mean_size": 168.5, "mean_absolute_difference_in_changes_between_members_as_percent_of_their_mean_size": 178.6}}}, {"quantity": "the energy for the atom to leave with its ligands, in eV", "methods_and_checks": ["A model of a step in thermal atomic layer etching. Materials and reagents are varied systematically, so this pair needn't be a known or workable etch. Each value is the energy of its equation's right side less the left, so a large positive one is a very unfavourable step. What isn't in square brackets is a gas. Each gas is the one written molecule, though some would condense or form dimers, as those of Al and Ga do strongly. Plane-wave PAW DFT, with no zero-point terms. Learned potentials proposed the structures, r²SCAN+rVV10 converged them, and any other method is a single point on those. RPBE has no dispersion term, so can put a state that dispersion binds, as it does a large adsorbed molecule, far too high. This sort missed our check against the temperatures at which chlorosilanes and TiCl₄ begin to etch fluoride powders, which tests only an order. Over 17 cases, the energy of an atom's whole removal from one flat face in r²SCAN+rVV10 put 28 of 38 like pairs (74%) in the measured order, where the mark was 75% and chance gives 50%. Those cases rest on seven slabs, and no other ligand or sort of surface was tested. With two or more ligands on the atom, one search alone can miss a far lower form. "], "members": [{"member": "MgCl₂", "note": "[Mg with 1 OiPr] → [vacancy] + MgCl(OiPr).", "r²SCAN+rVV10": 3.89, "HSE06-D3(BJ)": 3.96, "rev-vdW-DF2": 3.52, "RPBE": 1.88, "ωB97M-V": 3.95}, {"member": "MnCl₂", "note": "[Mn with 1 OiPr] → [vacancy] + MnCl(OiPr).", "r²SCAN+rVV10": 3.13, "HSE06-D3(BJ)": 3.3, "rev-vdW-DF2": 2.5, "RPBE": 0.71, "ωB97M-V": 3.53}, {"member": "NiCl₂", "note": "[Ni with 1 OiPr] → [vacancy] + NiCl(OiPr). HSE06-D3(BJ) is less sure here.", "r²SCAN+rVV10": 3.51, "HSE06-D3(BJ)": 3.32, "rev-vdW-DF2": 2.56, "RPBE": 0.54, "ωB97M-V": 3.73}], "agreement": {"margin": 0.03, "all methods but RPBE": {"on_each_member's_sign": {"agree": 3, "disagree": 0}, "on_each_pair's_order": {"agree": 2, "disagree": 0, "too_close_to_tell": 1}}, "all methods": {"on_each_member's_sign": {"agree": 3, "disagree": 0}, "on_each_pair's_order": {"agree": 2, "disagree": 1}}, "HSE06-D3(BJ) against r²SCAN+rVV10": {"on_each_member's_sign": {"agree": 3, "disagree": 0}, "on_each_pair's_order": {"agree": 2, "disagree": 0, "too_close_to_tell": 1}, "mean_difference": 0.0167, "mean_absolute_difference_as_percent_of_the_mean_size": 4.1, "mean_absolute_difference_in_changes_between_members_as_percent_of_their_mean_size": 47.4}, "rev-vdW-DF2 against r²SCAN+rVV10": {"on_each_member's_sign": {"agree": 3, "disagree": 0}, "on_each_pair's_order": {"agree": 3, "disagree": 0}, "mean_difference": -0.65, "mean_absolute_difference_as_percent_of_the_mean_size": 18.5, "mean_absolute_difference_in_changes_between_members_as_percent_of_their_mean_size": 76.3}, "ωB97M-V against r²SCAN+rVV10": {"on_each_member's_sign": {"agree": 3, "disagree": 0}, "on_each_pair's_order": {"agree": 3, "disagree": 0}, "mean_difference": 0.227, "mean_absolute_difference_as_percent_of_the_mean_size": 6.5, "mean_absolute_difference_in_changes_between_members_as_percent_of_their_mean_size": 44.7}, "RPBE against r²SCAN+rVV10": {"on_each_member's_sign": {"agree": 3, "disagree": 0}, "on_each_pair's_order": {"agree": 2, "disagree": 1}, "mean_difference": -2.47, "mean_absolute_difference_as_percent_of_the_mean_size": 70.3, "mean_absolute_difference_in_changes_between_members_as_percent_of_their_mean_size": 126.3}}}, {"quantity": "the energy of the whole removal from this site, in eV", "methods_and_checks": ["A model of a step in thermal atomic layer etching. Materials and reagents are varied systematically, so this pair needn't be a known or workable etch. Each value is the energy of its equation's right side less the left, so a large positive one is a very unfavourable step. What isn't in square brackets is a gas. Each gas is the one written molecule, though some would condense or form dimers, as those of Al and Ga do strongly. Plane-wave PAW DFT, with no zero-point terms. Learned potentials proposed the structures, r²SCAN+rVV10 converged them, and any other method is a single point on those. RPBE has no dispersion term, so can put a state that dispersion binds, as it does a large adsorbed molecule, far too high. This sort missed our check against the temperatures at which chlorosilanes and TiCl₄ begin to etch fluoride powders, which tests only an order. Over 17 cases, the energy of an atom's whole removal from one flat face in r²SCAN+rVV10 put 28 of 38 like pairs (74%) in the measured order, where the mark was 75% and chance gives 50%. Those cases rest on seven slabs, and no other ligand or sort of surface was tested. With two or more ligands on the atom, one search alone can miss a far lower form. "], "members": [{"member": "MgCl₂", "note": "[surface] + iPrOH → [vacancy] + MgCl(OiPr) + HCl.", "r²SCAN+rVV10": 4.23, "HSE06-D3(BJ)": 4.35, "rev-vdW-DF2": 3.84, "RPBE": 2.85, "ωB97M-V": 4.23}, {"member": "MnCl₂", "note": "[surface] + iPrOH → [vacancy] + MnCl(OiPr) + HCl.", "r²SCAN+rVV10": 3.61, "HSE06-D3(BJ)": 3.89, "rev-vdW-DF2": 2.99, "RPBE": 1.86, "ωB97M-V": 3.96}, {"member": "NiCl₂", "note": "[surface] + iPrOH → [vacancy] + NiCl(OiPr) + HCl.", "r²SCAN+rVV10": 3.99, "HSE06-D3(BJ)": 3.97, "rev-vdW-DF2": 3.15, "RPBE": 1.9, "ωB97M-V": 4.16}], "agreement": {"margin": 0.03, "all methods but RPBE": {"on_each_member's_sign": {"agree": 3, "disagree": 0}, "on_each_pair's_order": {"agree": 3, "disagree": 0}}, "all methods": {"on_each_member's_sign": {"agree": 3, "disagree": 0}, "on_each_pair's_order": {"agree": 3, "disagree": 0}}, "HSE06-D3(BJ) against r²SCAN+rVV10": {"on_each_member's_sign": {"agree": 3, "disagree": 0}, "on_each_pair's_order": {"agree": 3, "disagree": 0}, "mean_difference": 0.127, "mean_absolute_difference_as_percent_of_the_mean_size": 3.6, "mean_absolute_difference_in_changes_between_members_as_percent_of_their_mean_size": 48.4}, "rev-vdW-DF2 against r²SCAN+rVV10": {"on_each_member's_sign": {"agree": 3, "disagree": 0}, "on_each_pair's_order": {"agree": 3, "disagree": 0}, "mean_difference": -0.617, "mean_absolute_difference_as_percent_of_the_mean_size": 15.6, "mean_absolute_difference_in_changes_between_members_as_percent_of_their_mean_size": 72.6}, "ωB97M-V against r²SCAN+rVV10": {"on_each_member's_sign": {"agree": 3, "disagree": 0}, "on_each_pair's_order": {"agree": 3, "disagree": 0}, "mean_difference": 0.173, "mean_absolute_difference_as_percent_of_the_mean_size": 4.4, "mean_absolute_difference_in_changes_between_members_as_percent_of_their_mean_size": 56.5}, "RPBE against r²SCAN+rVV10": {"on_each_member's_sign": {"agree": 3, "disagree": 0}, "on_each_pair's_order": {"agree": 3, "disagree": 0}, "mean_difference": -1.74, "mean_absolute_difference_as_percent_of_the_mean_size": 44.1, "mean_absolute_difference_in_changes_between_members_as_percent_of_their_mean_size": 114.5}}}, {"quantity": "the energy of the whole removal from the bulk crystal, in eV", "methods_and_checks": ["A model of a step in thermal atomic layer etching. Materials and reagents are varied systematically, so this pair needn't be a known or workable etch. Each value is the energy of its equation's right side less the left, so a large positive one is a very unfavourable step. What isn't in square brackets is a gas. Each gas is the one written molecule, though some would condense or form dimers, as those of Al and Ga do strongly. Plane-wave PAW DFT, with no zero-point terms. Learned potentials proposed the structures, r²SCAN+rVV10 converged them, and any other method is a single point on those. RPBE has no dispersion term, so can put a state that dispersion binds, as it does a large adsorbed molecule, far too high. This sort missed our check against the temperatures at which chlorosilanes and TiCl₄ begin to etch fluoride powders, which tests only an order. Over 17 cases, the energy of an atom's whole removal from one flat face in r²SCAN+rVV10 put 28 of 38 like pairs (74%) in the measured order, where the mark was 75% and chance gives 50%. Those cases rest on seven slabs, and no other ligand or sort of surface was tested. With two or more ligands on the atom, one search alone can miss a far lower form. "], "members": [{"member": "MgCl₂", "note": "[Mg's share of the crystal] + iPrOH → MgCl(OiPr) + HCl.", "r²SCAN+rVV10": 3.55, "HSE06-D3(BJ)": 3.65, "rev-vdW-DF2": 3.19, "RPBE": 2.39, "ωB97M-V": 3.54}, {"member": "MnCl₂", "note": "[Mn's share of the crystal] + iPrOH → MnCl(OiPr) + HCl.", "r²SCAN+rVV10": 3.1, "HSE06-D3(BJ)": 3.28, "rev-vdW-DF2": 2.58, "RPBE": 1.66, "ωB97M-V": 3.35}, {"member": "NiCl₂", "note": "[Ni's share of the crystal] + iPrOH → NiCl(OiPr) + HCl.", "r²SCAN+rVV10": 3.18, "HSE06-D3(BJ)": 3.23, "rev-vdW-DF2": 2.43, "RPBE": 1.4, "ωB97M-V": 3.31}], "agreement": {"margin": 0.03, "all methods but RPBE": {"on_each_member's_sign": {"agree": 3, "disagree": 0}, "on_each_pair's_order": {"agree": 2, "disagree": 1}}, "all methods": {"on_each_member's_sign": {"agree": 3, "disagree": 0}, "on_each_pair's_order": {"agree": 2, "disagree": 1}}, "HSE06-D3(BJ) against r²SCAN+rVV10": {"on_each_member's_sign": {"agree": 3, "disagree": 0}, "on_each_pair's_order": {"agree": 2, "disagree": 1}, "mean_difference": 0.11, "mean_absolute_difference_as_percent_of_the_mean_size": 3.4, "mean_absolute_difference_in_changes_between_members_as_percent_of_their_mean_size": 28.9}, "rev-vdW-DF2 against r²SCAN+rVV10": {"on_each_member's_sign": {"agree": 3, "disagree": 0}, "on_each_pair's_order": {"agree": 2, "disagree": 1}, "mean_difference": -0.543, "mean_absolute_difference_as_percent_of_the_mean_size": 16.6, "mean_absolute_difference_in_changes_between_members_as_percent_of_their_mean_size": 86.7}, "ωB97M-V against r²SCAN+rVV10": {"on_each_member's_sign": {"agree": 3, "disagree": 0}, "on_each_pair's_order": {"agree": 2, "disagree": 1}, "mean_difference": 0.123, "mean_absolute_difference_as_percent_of_the_mean_size": 4.0, "mean_absolute_difference_in_changes_between_members_as_percent_of_their_mean_size": 57.8}, "RPBE against r²SCAN+rVV10": {"on_each_member's_sign": {"agree": 3, "disagree": 0}, "on_each_pair's_order": {"agree": 2, "disagree": 1}, "mean_difference": -1.46, "mean_absolute_difference_as_percent_of_the_mean_size": 44.6, "mean_absolute_difference_in_changes_between_members_as_percent_of_their_mean_size": 137.8}}}]}